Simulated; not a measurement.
{"formula": "Ni2RhTe4", "space_group": "P-1", "property": "electric field gradients and quadrupole couplings", "method": {"name": "r²SCAN", "program": "our DFT code", "known_error": "In our tests on 74 crystals, 83 quadrupole couplings of various elements lay typically 10% from the measured ones, and within 25% four times in five, though small ones can be far off."}, "notes": ["The gradients are for atoms at rest. Vzz is the tensor's principal value of largest size. A coupling is the size of eQVzz/h, for the isotope's tabulated quadrupole moment Q (Stone, IAEA, INDC(NDS)-0833, 2021). A site's number counts its element's sites in the structure's order.", "Spin–orbit coupling is left out, which can move the gradients at and beside Te. In our tests it moved some heavy elements' by next to nothing, and Bi's in Bi₂Se₃ by over half.", "The gradient at Ni is less sure than the known error says. In our repeats of gradients over 0.3 × 10²¹ V/m² that passed our other checks, our DFT code's and VASP's sizes differed by over a quarter at 17 of 48 sites of Ni and 12 of 44 of Ir, against 4% of all others."], "caution": "Some of these results are doubtful; see the notes after them.", "structure": {"cell": {"a": 4.166, "b": 6.328, "c": 6.373, "alpha": 66.85, "beta": 78.49, "gamma": 85.25}, "sites": [["Ni", "2i", 0.4011, 0.3349, 0.4318], ["Rh", "1a", 0, 0, 0], ["Te", "2i", 0.066, 0.4504, 0.7559], ["Te", "2i", 0.4198, 0.0322, 0.257]], "relaxed_in": "r²SCAN", "starting_structure": "a calculated one from the Alexandria database"}, "values": {"sites": {"Ni": {"Vzz_1e21_V_per_m2": -5.83, "asymmetry": 0.3, "Vzz_axis": "towards a neighbouring Te", "isotope": "61Ni", "quadrupole_coupling_size_MHz": 22.8, "highest_NQR_line_MHz": 11.6}, "Rh": {"Vzz_1e21_V_per_m2": -2.57, "asymmetry": 0.26}, "Te1": {"Vzz_1e21_V_per_m2": 18.2, "asymmetry": 0.66}, "Te2": {"Vzz_1e21_V_per_m2": 18.8, "asymmetry": 0.69}}}, "ground_state": {"method": "r²SCAN", "program": "our DFT code", "energy_above_hull_meV_per_atom": 25, "magnetic_order": "none"}, "notes_on_the_results": {"notes": ["By Löwdin's projections, Ni's d orbitals hold 8.92 electrons, and dxy + dx²−y² − (dxz + dyz)/2 − dz² is −0.22, with z along the axis of Vzz. These counts move charge from anions to cations, so they compare only between sites with like neighbours, and to about 0.03 electron. A positive imbalance makes Vzz more positive, but uneven p orbitals, which aren't counted, often outweigh it.", "At Rh, Te1 and Te2, a coarser mesh of k-points may change the gradient by up to a quarter, or by 0.04 × 10²¹ V/m² where it is small.", "The remaining notes are on the crystal's structure and ground state.", "Another structure of this formula, one built by analogy with a form of Ni₂RhS₄, in space group Imma, lies 22 meV per atom below the crystal."]}, "run_times": {"this_property": ["Our DFT code, r²SCAN single point with electric field gradients, 2 runs (7 atoms): 30 s (1,280 k-points) and 60 s (2,860 k-points) on 16 vCPUs.", "Our DFT code, r²SCAN single point (7 atoms, 588 k-points): 15 s on 16 vCPUs (AMD EPYC).", "Together these used 28 vCPU-minutes."]}}